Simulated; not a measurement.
{"material": "amorphous Ge₂₈As₁₅Se₅₇", "family": "infrared chalcogenide glasses", "design": {"base": "Se", "second": "As", "second_percent": 15, "third": "Ge", "third_percent": 28, "fourth": null, "fourth_percent": 0}, "nominal_atomic_percent": {"As": 15.0, "Ge": 28.0, "Se": 57.0}, "method": "One cell of this glass, which learned potentials quenched from the melt and DFT then relaxed. One cell's values scatter about the glass's. The melts were cooled under a load, which was chosen to bring six trial glasses near their measured densities. So fast a quench leaves more disorder than a real glass has, and the composition may really crystallise or unmix. VASP then calculated the cells in r²SCAN+rVV10 at one k-point, without spin. A cell counts as relaxed if no force is over 0.15 eV/Å. A learned potential proposes how the ions follow a strain or a field, and directions in which it slides are pinned. That can leave one cell's modulus a fifth too high. The moduli are Voigt's averages, an upper bound. Neighbours are counted within 0.4 Å of the sum of their covalent radii but not across four-membered rings, and their means are over the atoms. The mean bond length averages each kind of bond's median. The formation energy is from the elements' crystals and molecules, whose runs had their own cutoff and k-meshes, with no correction. The electrons' responses are plain r²SCAN's. The spectrum is of independent electrons on a finer mesh, with the empty bands raised by HSE06's shift. Tauc's line is fitted where α is 100,000 to 400,000 per cm. The index is at 1550 nm, from that spectrum alone. The index leaves out the defects' absorption, below the Tauc gap or under 0.25 eV in r²SCAN. A nearly gapless cell's index can be a fifth from the others'.", "check_against_measurements": {"summary": "Against measurements on chalcogenide films and glasses, this method's mean error, and its root-mean-square error in a change, were: density 3% low and 4% (32 cases, and 1 with no value); Young's modulus 14% low and 20% (32 cases); index 7% high and 11% (18 cases); dielectric constant κ 4% high and 24% (8 cases, and 2 with no value); Tauc gap 22% low and 29% (27 cases). Over amorphous materials of all sorts, they were 1% high and 2% for 50 bond lengths, and 1% high and 13% for 53 coordination numbers. Between like materials the Tauc gap did no better than predicting no change. There were too few cases to judge dielectric constant κ. No formation energy or thermal conductivity was compared.", "properties": {"density": {"bar": "met", "least_change_taken_as_resolved": "10%"}, "Young's modulus": {"bar": "missed, with an error in a change of 20%, against a bar of 13% and 44% for predicting no change", "least_change_taken_as_resolved": "22%"}, "refractive index": {"bar": "missed, with an error in a change of 11%, against a bar of 3.5% and 22% for predicting no change", "least_change_taken_as_resolved": "13%"}, "mean bond length": {"bar": "missed, with an error in a change of 2.7% among films, against a bar of 2% and 22% for predicting no change", "least_change_taken_as_resolved": "4%"}, "mean coordination number": {"bar": "missed, with an error in a change of 13% (15% among films), against a bar of 10% and 69% for predicting no change", "least_change_taken_as_resolved": "17%"}}, "failed": {"Tauc gap, between like materials": "an error in a change of 29%, against a bar of 9% and 24% for predicting no change"}}, "atoms_in_the_cell": {"As": 16, "Ge": 29, "Se": 59}, "density_g_per_cm3": 4.26, "youngs_modulus_gpa": 19.132, "mean_coordination": 2.731, "mean_bond_length_angstrom": 2.408, "formation_energy_ev_per_atom": -0.13, "static_dielectric_constant": 10.333, "refractive_index": 2.721, "tauc_gap_ev": 1.521, "bulk_modulus_gpa": 13.042, "shear_modulus_gpa": 7.619, "electronic_dielectric_constant": 7.032, "hse06_gap_between_levels_at_gamma_ev": 1.275, "failures": [], "structure_from_the_learned_potential": {"cubic_cell_side_angstrom": 14.4, "positions_angstrom": {"As": [[0.923, 12.261, 4.614], [13.805, 8.683, 12.614], [8.548, 3.146, 7.234], [6.309, 13.064, 1.523], [8.027, 9.88, 10.349], [1.794, 4.456, 4.674], [6.799, 4.362, 10.806], [4.8, 1.65, 1.596], [11.654, 1.553, 7.414], [10.153, 13.949, 7.262], [3.445, 13.7, 6.772], [4.162, 12.223, 0.436], [7.148, 3.937, 2.896], [7.347, 9.659, 6.891], [1.87, 1.275, 6.704], [9.863, 6.097, 12.532]], "Ge": [[5.006, 1.928, 12.173], [3.854, 11.686, 2.838], [9.0, 1.094, 3.99], [11.193, 4.652, 0.852], [9.627, 13.351, 1.546], [12.954, 7.058, 8.133], [13.294, 2.59, 13.374], [3.264, 0.172, 0.319], [1.606, 4.34, 8.25], [13.803, 9.254, 4.693], [3.932, 9.582, 11.254], [1.453, 9.16, 2.105], [10.93, 12.596, 9.304], [1.809, 7.055, 9.493], [11.99, 12.462, 4.385], [9.336, 4.672, 3.971], [7.958, 0.752, 7.498], [12.656, 11.267, 0.859], [12.142, 0.897, 11.058], [7.364, 5.751, 1.239], [6.724, 7.532, 12.633], [13.532, 9.812, 10.366], [9.976, 10.276, 9.056], [10.661, 9.759, 6.652], [1.355, 9.981, 13.396], [5.721, 1.419, 8.644], [7.023, 7.012, 4.481], [1.352, 2.981, 1.312], [5.525, 11.829, 8.904]], "Se": [[13.859, 0.414, 12.63], [7.022, 0.826, 5.188], [6.136, 11.47, 3.321], [2.793, 13.585, 3.847], [6.376, 11.859, 6.7], [6.755, 1.098, 10.832], [8.978, 4.431, 14.215], [11.797, 13.469, 0.584], [2.708, 7.556, 11.615], [0.082, 4.379, 6.438], [1.08, 0.625, 1.173], [13.343, 12.123, 9.82], [11.932, 9.952, 13.401], [11.039, 5.908, 2.82], [0.715, 4.055, 13.678], [2.802, 8.567, 0.288], [10.227, 13.922, 11.182], [8.914, 9.959, 5.053], [3.039, 0.684, 12.398], [6.296, 1.895, 14.163], [12.118, 2.487, 1.06], [6.571, 4.044, 8.4], [5.622, 8.473, 5.653], [5.685, 9.67, 12.854], [8.793, 1.191, 1.633], [12.033, 7.847, 5.863], [13.631, 14.099, 4.191], [5.626, 5.104, 4.247], [1.523, 12.23, 6.922], [9.667, 13.11, 4.057], [4.454, 4.053, 11.268], [3.867, 13.502, 9.216], [3.574, 3.726, 1.521], [7.315, 12.125, 10.429], [10.449, 3.258, 8.682], [6.739, 6.782, 10.392], [7.692, 7.836, 2.333], [2.417, 11.36, 11.764], [14.237, 7.644, 2.77], [2.442, 2.232, 8.854], [11.486, 8.536, 9.916], [0.074, 3.587, 3.228], [11.743, 3.172, 11.681], [12.061, 6.088, 13.557], [0.472, 8.818, 8.448], [8.917, 8.073, 13.456], [2.864, 9.74, 3.884], [10.595, 2.73, 4.643], [5.656, 5.887, 14.005], [12.372, 11.488, 6.491], [13.304, 0.867, 8.994], [4.509, 9.65, 8.988], [11.963, 10.418, 3.051], [8.137, 12.016, 0.295], [8.86, 6.18, 5.747], [3.244, 6.067, 7.909], [3.261, 2.611, 5.271], [0.689, 11.412, 0.97], [0.426, 5.238, 10.129]]}}, "structure_relaxed_by_dft": {"cubic_cell_side_angstrom": 14.588, "positions_angstrom": {"As": [[0.914, 12.691, 4.737], [14.328, 8.218, 12.339], [8.486, 3.36, 7.335], [6.208, 13.488, 1.244], [8.489, 9.941, 10.401], [1.75, 4.367, 4.631], [6.988, 4.475, 11.026], [4.641, 1.687, 1.617], [11.458, 1.571, 7.562], [9.885, 14.37, 8.44], [3.681, 13.839, 6.752], [3.973, 12.535, 0.362], [7.147, 4.048, 2.87], [7.594, 9.732, 6.859], [2.087, 1.227, 6.679], [10.8, 7.36, 12.933]], "Ge": [[5.046, 2.037, 12.413], [3.842, 12.123, 2.764], [9.102, 0.817, 4.198], [11.147, 4.844, 0.992], [9.382, 12.388, 1.722], [13.327, 6.993, 7.847], [13.131, 2.794, 13.61], [3.117, 0.253, 0.247], [1.577, 4.209, 8.263], [14.116, 9.565, 4.812], [4.164, 9.568, 11.327], [1.372, 9.386, 1.937], [11.919, 12.548, 9.207], [2.035, 6.935, 9.468], [12.22, 12.893, 4.943], [9.268, 4.663, 4.09], [7.791, 1.027, 7.751], [12.193, 10.299, 0.867], [12.035, 1.411, 11.066], [7.563, 5.844, 1.25], [7.04, 7.752, 12.961], [14.028, 9.449, 10.232], [10.487, 10.411, 9.221], [10.952, 9.841, 6.758], [1.325, 9.785, 13.401], [5.605, 1.545, 8.975], [7.052, 7.136, 4.452], [1.164, 2.906, 1.315], [5.901, 11.959, 9.032]], "Se": [[13.424, 0.581, 12.816], [7.06, 0.814, 5.413], [6.139, 11.952, 3.194], [2.766, 13.994, 3.931], [6.716, 11.986, 6.806], [6.716, 1.038, 11.105], [9.122, 4.799, 14.344], [11.255, 12.333, 0.043], [3.059, 7.448, 11.535], [0.068, 4.283, 6.428], [0.905, 0.554, 1.059], [13.954, 11.761, 10.382], [12.227, 9.403, 12.819], [10.984, 5.93, 3.054], [0.506, 4.072, 13.952], [2.686, 8.433, 0.222], [9.979, 0.272, 10.84], [9.24, 10.109, 5.103], [2.962, 0.963, 12.57], [6.226, 2.102, 14.486], [11.978, 2.623, 1.097], [6.751, 4.472, 8.619], [5.794, 8.812, 5.486], [5.804, 9.811, 13.006], [8.97, 0.382, 1.934], [12.306, 7.984, 5.785], [13.877, 14.548, 4.76], [5.609, 5.264, 4.202], [1.699, 12.476, 7.035], [10.018, 13.579, 5.452], [4.613, 4.155, 11.418], [4.249, 13.733, 9.201], [3.359, 3.744, 1.591], [7.702, 12.153, 10.594], [10.54, 3.586, 8.564], [7.176, 6.899, 10.75], [7.859, 7.932, 2.361], [2.487, 11.186, 11.849], [14.48, 7.915, 2.956], [2.291, 2.079, 8.933], [11.939, 8.389, 9.627], [14.576, 3.333, 3.337], [11.833, 3.682, 11.84], [12.453, 6.481, 14.477], [0.807, 8.689, 8.302], [9.051, 8.688, 13.973], [2.771, 10.185, 3.679], [10.506, 2.722, 4.692], [5.841, 6.121, 14.243], [12.772, 11.617, 6.934], [13.291, 1.325, 9.065], [4.787, 9.811, 9.069], [12.4, 10.992, 3.497], [7.777, 12.463, 14.403], [8.813, 6.271, 5.812], [3.328, 5.803, 7.853], [3.44, 2.806, 5.472], [0.242, 11.095, 0.565], [0.546, 5.227, 10.165]]}}, "run_times": ["melt and quench on a learned NEP in LAMMPS, and an anneal on PET-MAD-S 1.6, 6 runs (96 to 104 atoms): 1,084 to 1,409 s each on 4 vCPUs (AMD EPYC).", "r²SCAN+rVV10 relaxation in VASP, 6 runs (96 to 104 atoms): 362 to 4,520 s each on 16 vCPUs (AMD EPYC).", "r²SCAN response to a field in VASP, 4 runs (96 to 104 atoms): 1,426 to 3,274 s each on 16 vCPUs (AMD EPYC, Intel Xeon).", "r²SCAN+rVV10 force constants in VASP, 4 runs (96 to 104 atoms): 487 to 794 s each on 16 vCPUs (AMD EPYC, Intel Xeon).", "r²SCAN+rVV10 elastic constants in VASP, 6 runs (96 to 104 atoms): 646 to 1,366 s each on 16 vCPUs (AMD EPYC).", "HSE06 levels in VASP, 4 runs (96 to 104 atoms): 152 to 299 s each on 16 vCPUs (AMD EPYC, Intel Xeon).", "r²SCAN optical spectrum in VASP, 4 runs (96 to 104 atoms): 411 to 977 s each on 16 vCPUs (AMD EPYC, Intel Xeon)."]}